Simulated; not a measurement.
{"formula": "Mg2Co3O8", "space_group": "P-1", "property": "relaxed structure and formation energy", "method": {"name": "r²SCAN+U (U = 2.3 eV on Co)", "program": "dft", "known_error": "On oxides and halides with a U in our tests, it missed measured formation enthalpies by 0.03 eV per atom and volumes by 1% on average. Its competing phases and elements may have used any of our builds. Put on one zero, their energies agreed within 0.13 meV per atom in nine of ten, but about one magnetic run in fifty ended in another state."}, "notes": ["A learned potential took the relaxation's first steps, and DFT finished it. No distortion of lower symmetry was looked for, except any that an order of spins or orbitals brings, so the crystal may be unstable against one.", "The hull is built from a list of measured and predicted phases of these elements, in the same method. Most of those were relaxed by a learned potential and then loosely by DFT, which in a few left the potential's cell as it was.", "The energies of the metals with a U, and of O₂, F₂ and Cl₂, each have a shift that is fitted to measured formation enthalpies.", "A label such as Co1 counts that element's sites, in the structure's order.", "The formation energy is relative to hcp Mg, Co's fitted energy and O₂'s fitted energy.", "Its gap is called direct or indirect in the zone of the magnetic cell, which is twice as large as the crystal's primitive cell and folds its bands.", "In our tests on oxides, the gap in r²SCAN with a U missed measured ones by 0.5 eV on average, and was about as often too wide as too narrow.", "r²SCAN+U can choose the wrong magnetic order, or give one to a crystal that really has none.", "With a U, an order of the d orbitals can distort a crystal far more than it really does."], "caution": "Some of these results are doubtful; see the notes after them.", "structure": {"cell": {"a": 4.752, "b": 5.6, "c": 5.744, "alpha": 61.2, "beta": 72.34, "gamma": 89.64}, "sites": [["Mg", "2i", 0.1602, 0.7207, 0.5518], ["Co", "1a", 0, 0, 0], ["Co", "2i", 0.4954, 0.2587, 0.9977], ["O", "2i", 0.0975, 0.6644, 0.2201], ["O", "2i", 0.1007, 0.1161, 0.2225], ["O", "2i", 0.4147, 0.1, 0.79], ["O", "2i", 0.4356, 0.5967, 0.7877]], "relaxed_in": "r²SCAN+U (U = 2.3 eV on Co)", "before_relaxation": {"source": "a calculated one from the Materials Project", "space_group": "C2/m", "cell": {"a": 10.019, "b": 5.594, "c": 4.75, "beta": 109.78}, "sites": [["Mg", "4i", 0.2739, 0, 0.8432], ["Co", "2a", 0, 0, 0], ["Co", "4h", 0, 0.2585, 0.5], ["O", "4i", 0.1054, 0, 0.4151], ["O", "4i", 0.3977, 0, 0.5734], ["O", "8j", 0.1113, 0.2267, 0.9029]]}}, "values": {"formation_energy_eV_per_atom": -1.582, "energy_above_hull_meV_per_atom": 90, "band_gap_eV": 1.52, "gap_is_direct": false, "least_direct_gap_eV": 1.54, "density_g_per_cm3": 4.66, "volume_Å3_per_atom": 9.68, "magnetic_order": "antiferromagnetic", "kind_of_order_is_decided_in_this_method": true, "net_moment_μB_per_formula_unit": 0.0, "dimensions_of_bonding": 3, "is_polar": false, "nearest_neighbours_Å": {"Co–O": 1.77, "Mg–O": 2.05}, "neighbours": {"Mg": "6 O at 2.05 to 2.20 Å [MgO₆ trigonal prism]", "Co1 and Co2": "6 O at 1.77 to 1.91 Å [CoO₆ octahedron, angles 82 to 98°]", "O1 and O2": "2 Co at 1.84 to 1.88 Å and 2 Mg at 2.05 to 2.20 Å", "O3": "3 Co (1 at 1.89 and 2 at 1.91 Å) and 1 Mg at 2.16 Å", "O4": "2 Co at 1.77 and 1.87 Å and 1 Mg at 2.05 Å"}, "shortest_distances_of_other_pairs_Å": {"Co–Co": 2.72, "Mg–Co": 3.03, "Mg–Mg": 3.29}, "lowest_mixture_of_other_formulas": [{"formula": "MgCo2O4", "space_group": "Fd-3m", "share_of_atoms": 0.783, "formation_energy_eV_per_atom": -1.78, "structure_is_from": "the Materials Project"}, {"formula": "O2", "share_of_atoms": 0.112}, {"formula": "Mg6CoO8", "space_group": "Fm-3m", "share_of_atoms": 0.105, "formation_energy_eV_per_atom": -2.65, "structure_is_by_analogy": true}], "energy_above_that_mixture_meV_per_atom": 90}, "notes_on_the_results": {"notes": ["The crystal's relaxation began in space group C2/m with 13 atoms in the primitive cell, and didn't keep that symmetry.", "Through its 6 O, Mg shares edges with 2 Mg and 3 Co, and corners with 7 Co. Through its 6 O, Co1 shares edges with 2 Mg and 4 Co, and corners with 6 Mg. Through its 6 O, Co2 shares edges with 2 Mg and 4 Co, and corners with 4 Mg.", "Another structure of this formula, one from the Materials Project in space group P6_3mc, lies 12 meV per atom below the crystal. That structure has a formation energy of −1.593 eV per atom and 9.8 Å³ per atom, and is listed with 26 atoms in its primitive cell. On its own mesh of k-points, that structure's gap is 1.4 eV in r²SCAN+U (a full calculation may find another magnetic order, and a gap that differs by about 1 eV).", "Occupations of the d shells' natural orbitals, out of 1 for each spin, with U = 2.3 eV on Co: Co1, majority 1.00, 0.99 × 2, 0.54, 0.49 and minority 0.99 × 2, 0.52, 0.34, 0.21; Co2, majority 1.00, 0.99 × 2, 0.51, 0.49 and minority 0.99 × 2, 0.49, 0.36, 0.30.", "The electrons with a U may settle in several states, and this is the lowest that a search found in this cell. The orbitals with a U have less symmetry than the starting structure, and the atoms were free to follow."]}, "run_times": {"relaxation_and_ground_state": ["r²SCAN+U single point, 11 runs (spin-polarised): from 13 s (13 atoms, 72 k-points) to 63 s (13 atoms, 64 k-points) on 4 vCPUs, summing to 6.4 min.", "r²SCAN+U single point, 2 runs (13 atoms, spin-polarised): 3 s (64 k-points) and 3 s (72 k-points) on one H100 GPU.", "r²SCAN+U single point (26 atoms, 24 k-points, spin-polarised, light settings): 3 s on 16 vCPUs (AMD EPYC 9R45).", "r²SCAN+U search for the lowest filling of the orbitals, 3 runs (13 atoms, spin-polarised, light settings): from 67 s (3×3×3 k-mesh) to 8.5 min (24 k-points) on 4 vCPUs (Intel Xeon), summing to 11 min.", "r²SCAN+U search for the lowest filling of the orbitals (26 atoms, 12 k-points, spin-polarised, light settings): 14 s on 16 vCPUs (Intel Xeon).", "r²SCAN+U relaxation, 3 runs (13 atoms, spin-polarised): from 24 s (64 k-points, 5 steps) to 64 s (72 k-points, 7 steps) on 4 vCPUs, summing to 1.9 min.", "r²SCAN+U relaxation (13 atoms, 336 k-points, spin-polarised, 2 steps): 4 s on one H100 GPU.", "r²SCAN+U relaxation, 2 runs (spin-polarised): 43 s (13 atoms, 336 k-points, 2 steps) and 46 s (26 atoms, 168 k-points, 6 steps) on 16 vCPUs.", "r²SCAN+U single point (13 atoms, 64 k-points, spin-polarised): 55 s on 4 vCPUs (Intel Xeon 6975P-C).", "r²SCAN+U single point, 4 runs (13 atoms, 64 k-points, light settings): from 9 s to 19 s (spin-polarised) on 4 vCPUs (AMD EPYC), summing to 56 s.", "r²SCAN+U single point, 23 runs (spin-polarised): from 7 s (26 atoms, 32 k-points, light settings) to 1.7 min (13 atoms, 210 k-points, light settings) on 16 vCPUs (AMD EPYC), summing to 7.2 min.", "r²SCAN+U relaxation, 3 runs (13 atoms, spin-polarised): from 29 s (150 k-points, 2 steps) to 2.5 min (288 k-points, 15 steps) on 16 vCPUs (AMD EPYC), summing to 3.9 min.", "r²SCAN+U single point with band energies (26 atoms, 168 k-points, bands at 140 k-points, spin-polarised): 4 s on one H100 GPU.", "r²SCAN+U single point with band energies, 2 runs (26 atoms, 168 k-points, spin-polarised): 25 s (bands at 34 k-points) and 36 s (bands at 87 k-points) on 16 vCPUs (AMD EPYC).", "Together these used 5.2 vCPU-hours and 14 s of an H100."]}}